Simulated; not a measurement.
{"formula": "Rb2Na(O2)4", "space_group": "C2/m", "property": "magnetic ground state among collinear orders", "method": {"name": "r²SCAN", "program": "dft", "known_error": "On oxides and halides that come out as metals without a U in our tests, it told rightly whether a magnet has a net moment or is an antiferromagnet in 25 of 44, and gave moments to 32 of 38 that have no magnetic order. Its competing phases and elements may have used any of our builds. Put on one zero, their energies agreed within 0.13 meV per atom in nine of ten, but about one magnetic run in fifty ended in another state."}, "notes": ["The moments are spins alone, and a site's is that within a sphere whose radius is about 0.4 of its atom's shortest bond.", "A label such as O1 counts that element's sites, in the structure's order.", "The crystal's structure is within 0.1 Å of space group Immm.", "r²SCAN can give a metal moments that are too large, or that the real one lacks, and can choose the wrong order."], "caution": "Some of these results are doubtful; see the notes after them.", "structure": {"cell": {"a": 18.295, "b": 4.653, "c": 4.594, "beta": 104.62}, "sites": [["Rb", "4i", 0.3603, 0, 0.3579], ["Na", "2a", 0, 0, 0], ["O", "4i", 0.0376, 0, 0.5384], ["O", "4i", 0.4627, 0, 0.9582], ["O", "8j", 0.193, 0.1372, 0.2012]], "relaxed_in": "r²SCAN", "starting_structure": "a calculated one from the Alexandria database"}, "values": {"magnetic_order": "ferromagnetic", "kind_of_order_is_decided_in_this_method": false, "net_moment_μB_per_formula_unit": 5.0, "magnetisation_T": 0.31, "site_moments_μB": {"O1": 0.34, "O2": 0.36, "O3": 0.44}, "spin_polarisation_at_fermi_level_percent": -100, "whole_band_gap_of_the_insulating_spin_eV": 4.73, "list_of_orders": [{"order": "parallel spins", "energy_meV_per_magnetic_atom": 0}, {"order": "spins opposed in none of the O3–O3 pairs at 3.18 Å, none of the O2–O3 pairs at 3.23 Å and all of the O1–O2 pairs at 3.26 Å", "energy_meV_per_magnetic_atom": 2.7}, {"order": "spins opposed in none of the O3–O3 pairs at 3.18 Å, all of the O2–O3 pairs at 3.23 Å and none of the O1–O2 pairs at 3.26 Å", "energy_meV_per_magnetic_atom": 3.1}]}, "ground_state": {"method": "r²SCAN", "program": "dft", "energy_above_hull_meV_per_atom": 0}, "notes_on_the_results": {"notes": ["By their coarse meshes of k-points, the list's energies can be several meV off.", "The polarisation is averaged over about 0.1 eV, and is negative since it favours the minority spin.", "The crystal's relaxation moved far from the starting structure.", "The magnetic order is undecided, since the lowest states are too close to rank with confidence. One of them has opposed spins and no net moment, and the values are for another.", "This is the lowest state found from 19 collinear starts. The list's distances and energies, per O, are from rougher runs with fewer k-points, on the structure relaxed from parallel spins. With the two compared states relaxed and with the full k-points, the best other state (spins opposed in all of the O3–O3 pairs at 3.18 Å, half of O2–O3 at 3.23 Å and half of O1–O2 at 3.26 Å) lies 1.8 meV per O higher. The list leaves out further states, from +3.2 up.", "It is a half-metal, with its gap in the majority spin. The crystal's O₂ or O₃ groups have unpaired electrons, which r²SCAN spreads into a band. The superoxides of K, Rb and Cs are really insulators (Kováčik et al., 2012, arXiv:1206.1423), and this crystal may well be one too."]}}